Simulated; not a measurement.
{"formula": "CuPdTe2", "space_group": "C2/m", "property": "electric field gradients and quadrupole couplings", "method": {"name": "r²SCAN", "program": "our DFT code", "known_error": "In our tests on 74 crystals, 83 quadrupole couplings of various elements lay typically 10% from the measured ones, and within 25% four times in five, though small ones can be far off."}, "notes": ["The gradients are for atoms at rest. Vzz is the tensor's principal value of largest size. A coupling is the size of eQVzz/h, for the isotope's tabulated quadrupole moment Q (Stone, IAEA, INDC(NDS)-0833, 2021). A site's number counts its element's sites in the structure's order.", "Spin–orbit coupling is left out, which can move the gradients at and beside Te. In our tests it moved some heavy elements' by next to nothing, and Bi's in Bi₂Se₃ by over half."], "caution": "Some of these results are doubtful; see the notes after them.", "values": {"sites": {"Cu": {"Vzz_1e21_V_per_m2": 1.24, "asymmetry": 0.94, "Vzz_axis": "at 37° to its shortest bond (to Te)", "isotope": "63Cu", "quadrupole_coupling_size_MHz": 6.62, "highest_NQR_line_MHz": 3.77}, "Pd1": {"Vzz_1e21_V_per_m2": 2.19, "asymmetry": 0.43, "isotope": "105Pd", "quadrupole_coupling_size_MHz": 34.9, "highest_NQR_line_MHz": 10.1}, "Pd2": {"Vzz_1e21_V_per_m2": -2.55, "asymmetry": 0.53, "isotope": "105Pd", "quadrupole_coupling_size_MHz": 40.7, "highest_NQR_line_MHz": 11.6}, "Te1": {"Vzz_1e21_V_per_m2": 19.4, "asymmetry": 0.44}, "Te2": {"Vzz_1e21_V_per_m2": -24.2, "asymmetry": 0.09}}}, "structure": {"cell": {"a": 12.867, "b": 4.055, "c": 7.786, "beta": 116.75}, "sites": [["Cu", "4i", 0.1221, 0, 0.7784], ["Pd", "2a", 0, 0, 0], ["Pd", "2d", 0, 0.5, 0.5], ["Te", "4i", 0.1059, 0, 0.4152], ["Te", "4i", 0.348, 0, 0.9666]], "relaxed_in": "r²SCAN", "starting_structure": "a calculated one from the Alexandria database"}, "ground_state": {"method": "r²SCAN", "program": "our DFT code", "energy_above_hull_meV_per_atom": 59, "magnetic_order": "none"}, "notes_on_the_results": {"notes": ["By Löwdin's projections, Cu's d orbitals hold 9.74 electrons, and dxy + dx²−y² − (dxz + dyz)/2 − dz² is +0.05, with z along the axis of Vzz. These counts move charge from anions to cations, so they compare only between sites with like neighbours, and to about 0.03 electron. A positive imbalance makes Vzz more positive, but uneven p orbitals, which aren't counted, often outweigh it.", "The gradient at Pd1 and Pd2 is what is left of large parts that cancel. In our repeats of gradients over 0.3 × 10²¹ V/m² that passed our other checks, our DFT code's and VASP's sizes differed by over a quarter at 3 of 36 sites of Pd and 12 of 55 of Pt.", "At Pd1, Pd2, Te1 and Te2, a coarser mesh of k-points may change the gradient by up to a quarter, or by 0.04 × 10²¹ V/m² where it is small.", "Where the asymmetry is near 1, Vzz's sign and axis say little."]}, "run_times": {"this_property": ["Our DFT code, r²SCAN single point with electric field gradients, 2 runs (8 atoms): 19 s (1,176 k-points) and 45 s (2,160 k-points) on 16 vCPUs (AMD EPYC).", "Our DFT code, r²SCAN single point (8 atoms, 525 k-points): 16 s on 16 vCPUs (AMD EPYC).", "Together these used 21 vCPU-minutes."]}}